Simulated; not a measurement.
{"material": "amorphous Nb₀.₆Sc₀.₄O₂.₁ on 4H-SiC", "family": "amorphous insulators on GaN and silicon carbide", "design": {"channel": "4H-SiC", "host": "Nb", "guest": "Sc", "share": 0.4, "nitrogen": 0}, "what": "one periodic stack of amorphous Nb₀.₆Sc₀.₄O₂.₁ and 4H-SiC(0001), with two interfaces", "formula": "Nb18Sc12C120H24O75Si120", "method": "Quenched from the melt with the learned potential PET-MAD, and partly relaxed in r²SCAN with the channel's inner planes held. The barriers use this stack's line-up, HSE06 edges for the channel, and dielectric-dependent PBE0 edges for the vibrating glass. The channel is two mirrored halves, whose backs are capped with hydrogen and face each other across a gap.", "check_against_measurements": {"summary": "Barriers for holes were compared with 18 photoemission values from three groups, mostly of simple oxides on GaN. A change of insulator within one group's values was 0.63 eV off, against 1.03 eV for predicting no change, but among the metal oxides alone it was hardly better than predicting no change. Barriers for electrons failed the same check (1.6 eV off, no better than no change), and oxynitrides, the interface's own dipole and the other properties are unchecked.", "properties": {"barrier for holes": {"bar": "missed, with an error in a change of 0.63 eV, where 0.5 was allowed and predicting no change gives 1.03", "least_change_taken_as_resolved": "0.65 eV"}}, "failed": {"barrier for electrons": "an error in a change of 1.63 eV, against a bar of 0.50 and 1.60 for predicting no change"}}, "known_limit": "Against 12 measured cases on GaN and SiC, ten of this method's conduction edges were within about 0.8 eV, as often high as low. MgO's was about 3 eV too low, and that of an oxide of Al and Ti 1.5 eV too high. So a change in the barrier for electrons between insulators was no better than predicting none.", "caveats": ["By our own rule, a cell is partly crystallised if its cations' strongest Bragg peak is over half a perfect crystal's. Glassy ones have 0.15 to 0.4 of it, and some lie between.", "The hybrid's gaps of these glasses can miss those of real films by about 2 eV either way. Silica's is 9.9 eV against a measured 8.9 (Afanas'ev and Stesmans, 2000), and MgO's barriers on GaN are 2.3 eV for holes and 0.1 for electrons, against a measured 1.2 and 2.8 (Supardan and colleagues, 2019)."], "quench_ps": 13.8, "partly_crystallised": false, "strongest_bragg_peak_of_the_cations": 0.403, "barriers_ev": {"electrons": -0.195, "holes": 2.358}, "r2scan_gap_at_one_k_point_ev": 1.788, "largest_force_left_ev_angstrom": 0.052, "structure_from_learned_potential": {"lattice_angstrom": [[9.228, 5.328, 0.0], [-9.228, 5.328, 0.0], [0.0, 0.0, 46.934]], "sites_fractional": [["Si", 0.9986, 0.504, 0.584], ["Si", 0.1628, 0.8329, 0.5829], ["Si", 0.0032, 0.0063, 0.5857], ["Si", 0.1735, 0.3367, 0.5837], ["Si", 0.3332, 0.6678, 0.5819], ["Si", 0.3372, 0.1694, 0.5847], ["Si", 0.5064, 0.5077, 0.584], ["Si", 0.6681, 0.8363, 0.5848], ["Si", 0.4958, 0.9959, 0.5834], ["Si", 0.6675, 0.3323, 0.5846], ["Si", 0.8317, 0.6687, 0.5822], ["Si", 0.8392, 0.1718, 0.585], ["C", 0.1652, 0.6679, 0.5698], ["C", 0.3318, 0.0004, 0.5706], ["C", 0.1705, 0.1687, 0.5706], ["C", 0.3373, 0.503, 0.5702], ["C", 0.5012, 0.8344, 0.5701], ["C", 0.503, 0.3366, 0.5711], ["C", 0.6681, 0.6714, 0.5697], ["C", 0.8354, 0.0038, 0.5715], ["C", 0.667, 0.1648, 0.5716], ["C", 0.8312, 0.4999, 0.5701], ["C", 0.9995, 0.837, 0.5706], ["C", 0.0042, 0.3382, 0.5711], ["Si", 0.1659, 0.6665, 0.5299], ["Si", 0.3328, 0.0002, 0.5303], ["Si", 0.1672, 0.1667, 0.5306], ["Si", 0.334, 0.5002, 0.5301], ["Si", 0.5007, 0.8338, 0.5301], ["Si", 0.5006, 0.334, 0.5307], ["Si", 0.6666, 0.6674, 0.53], ["Si", 0.8338, 0.0008, 0.531], ["Si", 0.6668, 0.1661, 0.5307], ["Si", 0.8325, 0.4995, 0.5302], ["Si", 1.0, 0.8345, 0.5303], ["Si", 0.0007, 0.334, 0.5306], ["C", 0.1667, 0.5, 0.5169], ["C", 0.3333, 0.8333, 0.5169], ["C", 0.1667, 1.0, 0.5169], ["C", 0.3333, 0.3333, 0.5169], ["C", 0.5, 0.6667, 0.5169], ["C", 0.5, 0.1667, 0.5169], ["C", 0.6667, 0.5, 0.5169], ["C", 0.8333, 0.8333, 0.5169], ["C", 0.6667, 1.0, 0.5169], ["C", 0.8333, 0.3333, 0.5169], ["C", 0.0, 0.6667, 0.5169], ["C", 0.0, 0.1667, 0.5169], ["Si", 0.1667, 0.5, 0.4766], ["Si", 0.3333, 0.8333, 0.4766], ["Si", 0.1667, 1.0, 0.4766], ["Si", 0.3333, 0.3333, 0.4766], ["Si", 0.5, 0.6667, 0.4766], ["Si", 0.5, 0.1667, 0.4766], ["Si", 0.6667, 0.5, 0.4766], ["Si", 0.8333, 0.8333, 0.4766], ["Si", 0.6667, 1.0, 0.4766], ["Si", 0.8333, 0.3333, 0.4766], ["Si", 0.0, 0.6667, 0.4766], ["Si", 0.0, 0.1667, 0.4766], ["C", 0.1667, 0.6667, 0.4632], ["C", 0.3333, 0.0, 0.4632], ["C", 0.1667, 0.1667, 0.4632], ["C", 0.3333, 0.5, 0.4632], ["C", 0.5, 0.8333, 0.4632], ["C", 0.5, 0.3333, 0.4632], ["C", 0.6667, 0.6667, 0.4632], ["C", 0.8333, 0.0, 0.4632], ["C", 0.6667, 0.1667, 0.4632], ["C", 0.8333, 0.5, 0.4632], ["C", 0.0, 0.8333, 0.4632], ["C", 0.0, 0.3333, 0.4632], ["Si", 0.1667, 0.6667, 0.4229], ["Si", 0.3333, 0.0, 0.4229], ["Si", 0.1667, 0.1667, 0.4229], ["Si", 0.3333, 0.5, 0.4229], ["Si", 0.5, 0.8333, 0.4229], ["Si", 0.5, 0.3333, 0.4229], ["Si", 0.6667, 0.6667, 0.4229], ["Si", 0.8333, 0.0, 0.4229], ["Si", 0.6667, 0.1667, 0.4229], ["Si", 0.8333, 0.5, 0.4229], ["Si", 0.0, 0.8333, 0.4229], ["Si", 0.0, 0.3333, 0.4229], ["C", 1.0, 0.5, 0.4096], ["C", 0.1667, 0.8333, 0.4096], ["C", 0.0, 0.0, 0.4096], ["C", 0.1667, 0.3333, 0.4096], ["C", 0.3333, 0.6667, 0.4096], ["C", 0.3333, 0.1667, 0.4096], ["C", 0.5, 0.5, 0.4096], ["C", 0.6667, 0.8333, 0.4096], ["C", 0.5, 1.0, 0.4096], ["C", 0.6667, 0.3333, 0.4096], ["C", 0.8333, 0.6667, 0.4096], ["C", 0.8333, 0.1667, 0.4096], ["Si", 1.0, 0.5, 0.3693], ["Si", 0.1667, 0.8333, 0.3693], ["Si", 0.0, 0.0, 0.3693], ["Si", 0.1667, 0.3333, 0.3693], ["Si", 0.3333, 0.6667, 0.3693], ["Si", 0.3333, 0.1667, 0.3693], ["Si", 0.5, 0.5, 0.3693], ["Si", 0.6667, 0.8333, 0.3693], ["Si", 0.5, 1.0, 0.3693], ["Si", 0.6667, 0.3333, 0.3693], ["Si", 0.8333, 0.6667, 0.3693], ["Si", 0.8333, 0.1667, 0.3693], ["C", 0.1667, 0.6667, 0.3559], ["C", 0.3333, 0.0, 0.3559], ["C", 0.1667, 0.1667, 0.3559], ["C", 0.3333, 0.5, 0.3559], ["C", 0.5, 0.8333, 0.3559], ["C", 0.5, 0.3333, 0.3559], ["C", 0.6667, 0.6667, 0.3559], ["C", 0.8333, 0.0, 0.3559], ["C", 0.6667, 0.1667, 0.3559], ["C", 0.8333, 0.5, 0.3559], ["C", 0.0, 0.8333, 0.3559], ["C", 0.0, 0.3333, 0.3559], ["H", 0.1667, 0.6667, 0.3331], ["H", 0.3333, 0.0, 0.3331], ["H", 0.1667, 0.1667, 0.3331], ["H", 0.3333, 0.5, 0.3331], ["H", 0.5, 0.8333, 0.3331], ["H", 0.5, 0.3333, 0.3331], ["H", 0.6667, 0.6667, 0.3331], ["H", 0.8333, 0.0, 0.3331], ["H", 0.6667, 0.1667, 0.3331], ["H", 0.8333, 0.5, 0.3331], ["H", 0.0, 0.8333, 0.3331], ["H", 0.0, 0.3333, 0.3331], ["Si", 0.9994, 0.5013, 0.0011], ["Si", 0.17, 0.8375, 0.001], ["Si", 0.0017, 0.0006, 0.9989], ["Si", 0.1686, 0.3331, 0.9982], ["Si", 0.3319, 0.6681, 0.9997], ["Si", 0.3357, 0.167, 0.0018], ["Si", 0.498, 0.4977, 0.0001], ["Si", 0.6703, 0.8337, 0.9981], ["Si", 0.5029, 0.0043, 0.9989], ["Si", 0.6652, 0.3306, 0.0016], ["Si", 0.8317, 0.6664, 0.0003], ["Si", 0.8311, 0.1675, 0.9983], ["C", 0.1664, 0.6685, 0.014], ["C", 0.3362, 0.001, 0.0141], ["C", 0.1675, 0.1671, 0.0132], ["C", 0.3327, 0.5011, 0.0127], ["C", 0.5019, 0.8351, 0.0115], ["C", 0.5007, 0.3339, 0.0145], ["C", 0.6649, 0.6657, 0.0133], ["C", 0.8347, 0.0026, 0.0123], ["C", 0.6678, 0.1663, 0.0138], ["C", 0.8322, 0.4996, 0.0137], ["C", 0.0004, 0.8332, 0.0132], ["C", 0.0003, 0.3329, 0.0119], ["Si", 0.1667, 0.6671, 0.0539], ["Si", 0.334, 0.0, 0.0539], ["Si", 0.1663, 0.1668, 0.0534], ["Si", 0.3332, 0.5002, 0.0532], ["Si", 0.5007, 0.8338, 0.0527], ["Si", 0.5001, 0.3336, 0.0542], ["Si", 0.6662, 0.6667, 0.0534], ["Si", 0.8335, 0.0007, 0.0528], ["Si", 0.6669, 0.1661, 0.0537], ["Si", 0.8331, 0.5001, 0.0538], ["Si", 1.0, 0.8334, 0.0535], ["Si", 1.0, 0.3326, 0.053], ["C", 0.1667, 0.5, 0.0669], ["C", 0.3333, 0.8333, 0.0669], ["C", 0.1667, 1.0, 0.0669], ["C", 0.3333, 0.3333, 0.0669], ["C", 0.5, 0.6667, 0.0669], ["C", 0.5, 0.1667, 0.0669], ["C", 0.6667, 0.5, 0.0669], ["C", 0.8333, 0.8333, 0.0669], ["C", 0.6667, 1.0, 0.0669], ["C", 0.8333, 0.3333, 0.0669], ["C", 0.0, 0.6667, 0.0669], ["C", 0.0, 0.1667, 0.0669], ["Si", 0.1667, 0.5, 0.1073], ["Si", 0.3333, 0.8333, 0.1073], ["Si", 0.1667, 1.0, 0.1073], ["Si", 0.3333, 0.3333, 0.1073], ["Si", 0.5, 0.6667, 0.1073], ["Si", 0.5, 0.1667, 0.1073], ["Si", 0.6667, 0.5, 0.1073], ["Si", 0.8333, 0.8333, 0.1073], ["Si", 0.6667, 1.0, 0.1073], ["Si", 0.8333, 0.3333, 0.1073], ["Si", 0.0, 0.6667, 0.1073], ["Si", 0.0, 0.1667, 0.1073], ["C", 0.1667, 0.6667, 0.1207], ["C", 0.3333, 0.0, 0.1207], ["C", 0.1667, 0.1667, 0.1207], ["C", 0.3333, 0.5, 0.1207], ["C", 0.5, 0.8333, 0.1207], ["C", 0.5, 0.3333, 0.1207], ["C", 0.6667, 0.6667, 0.1207], ["C", 0.8333, 0.0, 0.1207], ["C", 0.6667, 0.1667, 0.1207], ["C", 0.8333, 0.5, 0.1207], ["C", 0.0, 0.8333, 0.1207], ["C", 0.0, 0.3333, 0.1207], ["Si", 0.1667, 0.6667, 0.161], ["Si", 0.3333, 0.0, 0.161], ["Si", 0.1667, 0.1667, 0.161], ["Si", 0.3333, 0.5, 0.161], ["Si", 0.5, 0.8333, 0.161], ["Si", 0.5, 0.3333, 0.161], ["Si", 0.6667, 0.6667, 0.161], ["Si", 0.8333, 0.0, 0.161], ["Si", 0.6667, 0.1667, 0.161], ["Si", 0.8333, 0.5, 0.161], ["Si", 0.0, 0.8333, 0.161], ["Si", 0.0, 0.3333, 0.161], ["C", 1.0, 0.5, 0.1742], ["C", 0.1667, 0.8333, 0.1742], ["C", 0.0, 0.0, 0.1742], ["C", 0.1667, 0.3333, 0.1742], ["C", 0.3333, 0.6667, 0.1742], ["C", 0.3333, 0.1667, 0.1742], ["C", 0.5, 0.5, 0.1742], ["C", 0.6667, 0.8333, 0.1742], ["C", 0.5, 1.0, 0.1742], ["C", 0.6667, 0.3333, 0.1742], ["C", 0.8333, 0.6667, 0.1742], ["C", 0.8333, 0.1667, 0.1742], ["Si", 1.0, 0.5, 0.2146], ["Si", 0.1667, 0.8333, 0.2146], ["Si", 0.0, 0.0, 0.2146], ["Si", 0.1667, 0.3333, 0.2146], ["Si", 0.3333, 0.6667, 0.2146], ["Si", 0.3333, 0.1667, 0.2146], ["Si", 0.5, 0.5, 0.2146], ["Si", 0.6667, 0.8333, 0.2146], ["Si", 0.5, 1.0, 0.2146], ["Si", 0.6667, 0.3333, 0.2146], ["Si", 0.8333, 0.6667, 0.2146], ["Si", 0.8333, 0.1667, 0.2146], ["C", 0.1667, 0.6667, 0.228], ["C", 0.3333, 0.0, 0.228], ["C", 0.1667, 0.1667, 0.228], ["C", 0.3333, 0.5, 0.228], ["C", 0.5, 0.8333, 0.228], ["C", 0.5, 0.3333, 0.228], ["C", 0.6667, 0.6667, 0.228], ["C", 0.8333, 0.0, 0.228], ["C", 0.6667, 0.1667, 0.228], ["C", 0.8333, 0.5, 0.228], ["C", 0.0, 0.8333, 0.228], ["C", 0.0, 0.3333, 0.228], ["H", 0.1667, 0.6667, 0.2508], ["H", 0.3333, 0.0, 0.2508], ["H", 0.1667, 0.1667, 0.2508], ["H", 0.3333, 0.5, 0.2508], ["H", 0.5, 0.8333, 0.2508], ["H", 0.5, 0.3333, 0.2508], ["H", 0.6667, 0.6667, 0.2508], ["H", 0.8333, 0.0, 0.2508], ["H", 0.6667, 0.1667, 0.2508], ["H", 0.8333, 0.5, 0.2508], ["H", 0.0, 0.8333, 0.2508], ["H", 0.0, 0.3333, 0.2508], ["O", 0.9024, 0.8697, 0.731], ["Nb", 0.3569, 0.0569, 0.788], ["Nb", 0.891, 0.5813, 0.8913], ["O", 0.6623, 0.3264, 0.9666], ["Sc", 0.6158, 0.0876, 0.7509], ["O", 0.6628, 0.8309, 0.6192], ["O", 0.9345, 0.0766, 0.6817], ["O", 0.4536, 0.1385, 0.7505], ["O", 0.3912, 0.9537, 0.6711], ["Sc", 0.6634, 0.49, 0.9424], ["O", 0.7357, 0.0442, 0.8472], ["O", 0.0764, 0.5626, 0.8043], ["O", 0.8288, 0.6726, 0.617], ["O", 0.4532, 0.2516, 0.8006], ["O", 0.928, 0.4283, 0.8789], ["Sc", 0.8474, 0.8441, 0.9406], ["O", 0.8543, 0.95, 0.9036], ["Nb", 0.3062, 0.8057, 0.6424], ["O", 0.0118, 0.7002, 0.9203], ["O", 0.3258, 0.6771, 0.6165], ["O", 0.1928, 0.3364, 0.6183], ["Nb", 0.808, 0.948, 0.7066], ["O", 0.6904, 0.4901, 0.7958], ["Nb", 0.4998, 0.4073, 0.7024], ["O", 0.7613, 0.0491, 0.7318], ["O", 0.9815, 0.5121, 0.6186], ["O", 0.0015, 0.9889, 0.9646], ["O", 0.1305, 0.7259, 0.6673], ["O", 0.8357, 0.502, 0.6645], ["Nb", 0.6166, 0.3809, 0.8298], ["O", 0.5153, 0.1358, 0.9173], ["Sc", 0.5107, 0.9916, 0.8328], ["O", 0.0116, 0.025, 0.6199], ["O", 0.4639, 0.2691, 0.6732], ["O", 0.5541, 0.8306, 0.9119], ["O", 0.5995, 0.1998, 0.8464], ["Nb", 0.0665, 0.5343, 0.8426], ["O", 0.1902, 0.8493, 0.9654], ["O", 0.7745, 0.4021, 0.9197], ["O", 0.2513, 0.625, 0.8563], ["O", 0.4718, 0.8679, 0.8655], ["Nb", 0.3379, 0.0183, 0.9366], ["Nb", 0.312, 0.7919, 0.7057], ["O", 0.759, 0.1561, 0.8977], ["Nb", 0.3624, 0.7184, 0.8922], ["O", 0.3481, 0.6959, 0.67], ["Nb", 0.811, 0.2452, 0.8569], ["Sc", 0.3155, 0.3023, 0.9396], ["O", 0.491, 0.4742, 0.9652], ["O", 0.1517, 0.8177, 0.6184], ["O", 0.3027, 0.8389, 0.917], ["O", 0.5159, 0.0057, 0.789], ["Sc", 0.0333, 0.184, 0.6466], ["O", 0.5169, 0.5207, 0.6189], ["Nb", 0.0415, 0.8329, 0.7462], ["Nb", 0.8472, 0.3418, 0.6478], ["O", 0.1814, 0.3293, 0.9637], ["Sc", 0.3705, 0.3511, 0.6429], ["O", 0.013, 0.6719, 0.8594], ["Nb", 0.9519, 0.6851, 0.6489], ["Nb", 0.5615, 0.5394, 0.8814], ["O", 0.0168, 0.3714, 0.6658], ["Sc", 0.8763, 0.4747, 0.7853], ["O", 0.3587, 0.1789, 0.6196], ["O", 0.25, 0.1017, 0.9183], ["O", 0.6709, 0.3132, 0.6195], ["O", 0.821, 0.6618, 0.9654], ["O", 0.8118, 0.1768, 0.963], ["O", 0.4784, 0.4234, 0.8476], ["O", 0.6529, 0.8224, 0.6852], ["O", 0.4855, 0.5346, 0.6754], ["O", 0.1766, 0.5694, 0.9119], ["Sc", 0.5689, 0.355, 0.7601], ["O", 0.1735, 0.8487, 0.719], ["O", 0.653, 0.7409, 0.8665], ["O", 0.8636, 0.1978, 0.6201], ["O", 0.6978, 0.1997, 0.6677], ["O", 0.7344, 0.3028, 0.7632], ["O", 0.4654, 0.9762, 0.6186], ["O", 0.4971, 0.4013, 0.9118], ["O", 0.2271, 0.6008, 0.7174], ["Sc", 0.5103, 0.1459, 0.6482], ["O", 0.159, 0.9674, 0.7742], ["O", 0.7472, 0.6387, 0.9087], ["O", 0.3956, 0.3572, 0.7351], ["O", 0.721, 0.5059, 0.8632], ["O", 0.8679, 0.7695, 0.6684], ["O", 0.0044, 0.516, 0.966], ["O", 0.4619, 0.8952, 0.7285], ["O", 0.8199, 0.3948, 0.8272], ["O", 0.6664, 0.4629, 0.7216], ["O", 0.508, 0.0293, 0.9641], ["Nb", 0.696, 0.918, 0.8838], ["O", 0.9955, 0.3148, 0.8416], ["O", 0.6892, 0.8327, 0.964], ["Sc", 0.6562, 0.7089, 0.6507], ["Sc", 0.2201, 0.4838, 0.6832], ["O", 0.4037, 0.5658, 0.893], ["O", 0.2195, 0.3034, 0.6723], ["O", 0.9524, 0.6527, 0.7603], ["Nb", 0.7006, 0.2098, 0.9342], ["Nb", 0.1501, 0.6593, 0.9424], ["O", 0.3071, 0.6674, 0.9651], ["O", 0.3202, 0.9715, 0.8235], ["O", 0.3437, 0.1654, 0.9668]]}, "structure_after_r2scan": {"lattice_angstrom": [[9.228, 5.328, 0.0], [-9.228, 5.328, 0.0], [0.0, 0.0, 46.934]], "sites_fractional": [["Si", 0.9959, 0.4999, 0.584], ["Si", 0.1632, 0.8308, 0.5836], ["Si", 0.0014, 0.0052, 0.5856], ["Si", 0.1716, 0.3347, 0.5836], ["Si", 0.3325, 0.6646, 0.5815], ["Si", 0.3349, 0.1694, 0.5846], ["Si", 0.5055, 0.5063, 0.5834], ["Si", 0.6674, 0.8348, 0.5844], ["Si", 0.4949, 0.994, 0.5834], ["Si", 0.6641, 0.33, 0.5841], ["Si", 0.8307, 0.6668, 0.5826], ["Si", 0.8365, 0.1683, 0.5844], ["C", 0.1642, 0.6655, 0.5702], ["C", 0.3308, 0.9996, 0.5711], ["C", 0.1686, 0.1671, 0.5705], ["C", 0.3357, 0.5006, 0.5699], ["C", 0.4998, 0.8326, 0.5701], ["C", 0.501, 0.335, 0.5708], ["C", 0.6684, 0.6702, 0.5696], ["C", 0.8341, 0.0019, 0.5711], ["C", 0.6653, 0.163, 0.5715], ["C", 0.8296, 0.4983, 0.5703], ["C", 0.9996, 0.8353, 0.5714], ["C", 0.0023, 0.3355, 0.5711], ["Si", 0.1656, 0.6661, 0.5301], ["Si", 0.3324, 0.9999, 0.5305], ["Si", 0.167, 0.1664, 0.5305], ["Si", 0.3337, 0.4997, 0.5299], ["Si", 0.5005, 0.8335, 0.53], ["Si", 0.5002, 0.3338, 0.5305], ["Si", 0.6669, 0.6673, 0.53], ["Si", 0.8336, 0.0004, 0.5308], ["Si", 0.6664, 0.1655, 0.5306], ["Si", 0.8321, 0.4993, 0.5302], ["Si", 0.0001, 0.8343, 0.5306], ["Si", 0.0006, 0.3337, 0.5306], ["C", 0.1667, 0.5, 0.5169], ["C", 0.3333, 0.8333, 0.5169], ["C", 0.1667, 1.0, 0.5169], ["C", 0.3333, 0.3333, 0.5169], ["C", 0.5, 0.6667, 0.5169], ["C", 0.5, 0.1667, 0.5169], ["C", 0.6667, 0.5, 0.5169], ["C", 0.8333, 0.8333, 0.5169], ["C", 0.6667, 1.0, 0.5169], ["C", 0.8333, 0.3333, 0.5169], ["C", 0.0, 0.6667, 0.5169], ["C", 0.0, 0.1667, 0.5169], ["Si", 0.1667, 0.5, 0.4766], ["Si", 0.3333, 0.8333, 0.4766], ["Si", 0.1667, 1.0, 0.4766], ["Si", 0.3333, 0.3333, 0.4766], ["Si", 0.5, 0.6667, 0.4766], ["Si", 0.5, 0.1667, 0.4766], ["Si", 0.6667, 0.5, 0.4766], ["Si", 0.8333, 0.8333, 0.4766], ["Si", 0.6667, 1.0, 0.4766], ["Si", 0.8333, 0.3333, 0.4766], ["Si", 0.0, 0.6667, 0.4766], ["Si", 0.0, 0.1667, 0.4766], ["C", 0.1667, 0.6667, 0.4632], ["C", 0.3333, 0.0, 0.4632], ["C", 0.1667, 0.1667, 0.4632], ["C", 0.3333, 0.5, 0.4632], ["C", 0.5, 0.8333, 0.4632], ["C", 0.5, 0.3333, 0.4632], ["C", 0.6667, 0.6667, 0.4632], ["C", 0.8333, 0.0, 0.4632], ["C", 0.6667, 0.1667, 0.4632], ["C", 0.8333, 0.5, 0.4632], ["C", 0.0, 0.8333, 0.4632], ["C", 0.0, 0.3333, 0.4632], ["Si", 0.1667, 0.6667, 0.4229], ["Si", 0.3333, 0.0, 0.4229], ["Si", 0.1667, 0.1667, 0.4229], ["Si", 0.3333, 0.5, 0.4229], ["Si", 0.5, 0.8333, 0.4229], ["Si", 0.5, 0.3333, 0.4229], ["Si", 0.6667, 0.6667, 0.4229], ["Si", 0.8333, 0.0, 0.4229], ["Si", 0.6667, 0.1667, 0.4229], ["Si", 0.8333, 0.5, 0.4229], ["Si", 0.0, 0.8333, 0.4229], ["Si", 0.0, 0.3333, 0.4229], ["C", 1.0, 0.5, 0.4096], ["C", 0.1667, 0.8333, 0.4096], ["C", 0.0, 0.0, 0.4096], ["C", 0.1667, 0.3333, 0.4096], ["C", 0.3333, 0.6667, 0.4096], ["C", 0.3333, 0.1667, 0.4096], ["C", 0.5, 0.5, 0.4096], ["C", 0.6667, 0.8333, 0.4096], ["C", 0.5, 1.0, 0.4096], ["C", 0.6667, 0.3333, 0.4096], ["C", 0.8333, 0.6667, 0.4096], ["C", 0.8333, 0.1667, 0.4096], ["Si", 1.0, 0.5, 0.3693], ["Si", 0.1667, 0.8333, 0.3693], ["Si", 0.0, 0.0, 0.3693], ["Si", 0.1667, 0.3333, 0.3693], ["Si", 0.3333, 0.6667, 0.3693], ["Si", 0.3333, 0.1667, 0.3693], ["Si", 0.5, 0.5, 0.3693], ["Si", 0.6667, 0.8333, 0.3693], ["Si", 0.5, 1.0, 0.3693], ["Si", 0.6667, 0.3333, 0.3693], ["Si", 0.8333, 0.6667, 0.3693], ["Si", 0.8333, 0.1667, 0.3693], ["C", 0.1667, 0.6667, 0.3559], ["C", 0.3333, 0.0, 0.3559], ["C", 0.1667, 0.1667, 0.3559], ["C", 0.3333, 0.5, 0.3559], ["C", 0.5, 0.8333, 0.3559], ["C", 0.5, 0.3333, 0.3559], ["C", 0.6667, 0.6667, 0.3559], ["C", 0.8333, 0.0, 0.3559], ["C", 0.6667, 0.1667, 0.3559], ["C", 0.8333, 0.5, 0.3559], ["C", 0.0, 0.8333, 0.3559], ["C", 0.0, 0.3333, 0.3559], ["H", 0.1667, 0.6667, 0.3331], ["H", 0.3333, 0.0, 0.3331], ["H", 0.1667, 0.1667, 0.3331], ["H", 0.3333, 0.5, 0.3331], ["H", 0.5, 0.8333, 0.3331], ["H", 0.5, 0.3333, 0.3331], ["H", 0.6667, 0.6667, 0.3331], ["H", 0.8333, 0.0, 0.3331], ["H", 0.6667, 0.1667, 0.3331], ["H", 0.8333, 0.5, 0.3331], ["H", 0.0, 0.8333, 0.3331], ["H", 0.0, 0.3333, 0.3331], ["Si", 0.9988, 0.4999, 0.0014], ["Si", 0.1691, 0.8359, 0.0012], ["Si", 0.0008, 0.9991, 0.9992], ["Si", 0.168, 0.3316, 0.9985], ["Si", 0.3316, 0.6667, 0.0], ["Si", 0.3349, 0.1657, 0.0019], ["Si", 0.4975, 0.4963, 0.0002], ["Si", 0.6696, 0.8322, 0.9984], ["Si", 0.5024, 0.0031, 0.9991], ["Si", 0.6646, 0.3293, 0.0019], ["Si", 0.8307, 0.6645, 0.0006], ["Si", 0.8304, 0.1659, 0.9989], ["C", 0.1661, 0.6673, 0.014], ["C", 0.3354, 0.9998, 0.014], ["C", 0.1669, 0.1657, 0.0132], ["C", 0.3324, 0.5, 0.0127], ["C", 0.5014, 0.834, 0.0115], ["C", 0.4999, 0.3324, 0.0145], ["C", 0.6642, 0.6644, 0.0134], ["C", 0.8341, 0.0013, 0.0124], ["C", 0.6669, 0.1651, 0.014], ["C", 0.8318, 0.4983, 0.0138], ["C", 0.9997, 0.8318, 0.0132], ["C", 1.0, 0.3318, 0.012], ["Si", 0.1665, 0.6669, 0.054], ["Si", 0.3338, 0.9998, 0.054], ["Si", 0.1662, 0.1664, 0.0534], ["Si", 0.3332, 0.5, 0.0533], ["Si", 0.5006, 0.8336, 0.0528], ["Si", 0.5, 0.3333, 0.0542], ["Si", 0.6658, 0.6663, 0.0534], ["Si", 0.8334, 0.0005, 0.053], ["Si", 0.6666, 0.1658, 0.0539], ["Si", 0.8329, 0.4998, 0.0539], ["Si", 0.9998, 0.833, 0.0535], ["Si", 1.0, 0.3324, 0.0531], ["C", 0.1667, 0.5, 0.0669], ["C", 0.3333, 0.8333, 0.0669], ["C", 0.1667, 1.0, 0.0669], ["C", 0.3333, 0.3333, 0.0669], ["C", 0.5, 0.6667, 0.0669], ["C", 0.5, 0.1667, 0.0669], ["C", 0.6667, 0.5, 0.0669], ["C", 0.8333, 0.8333, 0.0669], ["C", 0.6667, 1.0, 0.0669], ["C", 0.8333, 0.3333, 0.0669], ["C", 0.0, 0.6667, 0.0669], ["C", 0.0, 0.1667, 0.0669], ["Si", 0.1667, 0.5, 0.1073], ["Si", 0.3333, 0.8333, 0.1073], ["Si", 0.1667, 1.0, 0.1073], ["Si", 0.3333, 0.3333, 0.1073], ["Si", 0.5, 0.6667, 0.1073], ["Si", 0.5, 0.1667, 0.1073], ["Si", 0.6667, 0.5, 0.1073], ["Si", 0.8333, 0.8333, 0.1073], ["Si", 0.6667, 1.0, 0.1073], ["Si", 0.8333, 0.3333, 0.1073], ["Si", 0.0, 0.6667, 0.1073], ["Si", 0.0, 0.1667, 0.1073], ["C", 0.1667, 0.6667, 0.1207], ["C", 0.3333, 0.0, 0.1207], ["C", 0.1667, 0.1667, 0.1207], ["C", 0.3333, 0.5, 0.1207], ["C", 0.5, 0.8333, 0.1207], ["C", 0.5, 0.3333, 0.1207], ["C", 0.6667, 0.6667, 0.1207], ["C", 0.8333, 0.0, 0.1207], ["C", 0.6667, 0.1667, 0.1207], ["C", 0.8333, 0.5, 0.1207], ["C", 0.0, 0.8333, 0.1207], ["C", 0.0, 0.3333, 0.1207], ["Si", 0.1667, 0.6667, 0.161], ["Si", 0.3333, 0.0, 0.161], ["Si", 0.1667, 0.1667, 0.161], ["Si", 0.3333, 0.5, 0.161], ["Si", 0.5, 0.8333, 0.161], ["Si", 0.5, 0.3333, 0.161], ["Si", 0.6667, 0.6667, 0.161], ["Si", 0.8333, 0.0, 0.161], ["Si", 0.6667, 0.1667, 0.161], ["Si", 0.8333, 0.5, 0.161], ["Si", 0.0, 0.8333, 0.161], ["Si", 0.0, 0.3333, 0.161], ["C", 1.0, 0.5, 0.1742], ["C", 0.1667, 0.8333, 0.1742], ["C", 0.0, 0.0, 0.1742], ["C", 0.1667, 0.3333, 0.1742], ["C", 0.3333, 0.6667, 0.1742], ["C", 0.3333, 0.1667, 0.1742], ["C", 0.5, 0.5, 0.1742], ["C", 0.6667, 0.8333, 0.1742], ["C", 0.5, 1.0, 0.1742], ["C", 0.6667, 0.3333, 0.1742], ["C", 0.8333, 0.6667, 0.1742], ["C", 0.8333, 0.1667, 0.1742], ["Si", 1.0, 0.5, 0.2146], ["Si", 0.1667, 0.8333, 0.2146], ["Si", 0.0, 0.0, 0.2146], ["Si", 0.1667, 0.3333, 0.2146], ["Si", 0.3333, 0.6667, 0.2146], ["Si", 0.3333, 0.1667, 0.2146], ["Si", 0.5, 0.5, 0.2146], ["Si", 0.6667, 0.8333, 0.2146], ["Si", 0.5, 1.0, 0.2146], ["Si", 0.6667, 0.3333, 0.2146], ["Si", 0.8333, 0.6667, 0.2146], ["Si", 0.8333, 0.1667, 0.2146], ["C", 0.1667, 0.6667, 0.228], ["C", 0.3333, 0.0, 0.228], ["C", 0.1667, 0.1667, 0.228], ["C", 0.3333, 0.5, 0.228], ["C", 0.5, 0.8333, 0.228], ["C", 0.5, 0.3333, 0.228], ["C", 0.6667, 0.6667, 0.228], ["C", 0.8333, 0.0, 0.228], ["C", 0.6667, 0.1667, 0.228], ["C", 0.8333, 0.5, 0.228], ["C", 0.0, 0.8333, 0.228], ["C", 0.0, 0.3333, 0.228], ["H", 0.1667, 0.6667, 0.2508], ["H", 0.3333, 0.0, 0.2508], ["H", 0.1667, 0.1667, 0.2508], ["H", 0.3333, 0.5, 0.2508], ["H", 0.5, 0.8333, 0.2508], ["H", 0.5, 0.3333, 0.2508], ["H", 0.6667, 0.6667, 0.2508], ["H", 0.8333, 0.0, 0.2508], ["H", 0.6667, 0.1667, 0.2508], ["H", 0.8333, 0.5, 0.2508], ["H", 0.0, 0.8333, 0.2508], ["H", 0.0, 0.3333, 0.2508], ["O", 0.9062, 0.8696, 0.7324], ["Nb", 0.3649, 0.0525, 0.7879], ["Nb", 0.8899, 0.5698, 0.8923], ["O", 0.6605, 0.3229, 0.9667], ["Sc", 0.6275, 0.0896, 0.7506], ["O", 0.6649, 0.8314, 0.6187], ["O", 0.9783, 0.0863, 0.6835], ["O", 0.462, 0.1381, 0.7507], ["O", 0.3724, 0.9465, 0.6712], ["Sc", 0.6621, 0.4856, 0.9427], ["O", 0.737, 0.0389, 0.8483], ["O", 0.0814, 0.5573, 0.8052], ["O", 0.8283, 0.6696, 0.6179], ["O", 0.4588, 0.2473, 0.8009], ["O", 0.9294, 0.4163, 0.88], ["Sc", 0.8466, 0.84, 0.9416], ["O", 0.8529, 0.9457, 0.9042], ["Nb", 0.316, 0.7969, 0.6423], ["O", 0.0084, 0.6924, 0.9208], ["O", 0.3285, 0.6679, 0.6166], ["O", 0.1894, 0.3357, 0.6183], ["Nb", 0.832, 0.9602, 0.7058], ["O", 0.6962, 0.4898, 0.7963], ["Nb", 0.5159, 0.4055, 0.7018], ["O", 0.7746, 0.06, 0.7294], ["O", 0.9743, 0.5015, 0.6186], ["O", 0.0001, 0.9868, 0.9649], ["O", 0.1326, 0.6755, 0.6653], ["O", 0.8285, 0.4932, 0.6639], ["Nb", 0.619, 0.3777, 0.8295], ["O", 0.5129, 0.1357, 0.9177], ["Sc", 0.5157, 0.9836, 0.8324], ["O", 0.0064, 0.0254, 0.6199], ["O", 0.437, 0.2544, 0.6741], ["O", 0.5528, 0.8281, 0.9127], ["O", 0.6037, 0.1944, 0.8459], ["Nb", 0.0672, 0.5229, 0.8432], ["O", 0.1898, 0.846, 0.9654], ["O", 0.7759, 0.3968, 0.9204], ["O", 0.2518, 0.6082, 0.8572], ["O", 0.47, 0.8586, 0.8654], ["Nb", 0.335, 0.0144, 0.9365], ["Nb", 0.3242, 0.7999, 0.706], ["O", 0.7535, 0.147, 0.8987], ["Nb", 0.3616, 0.7121, 0.8927], ["O", 0.3726, 0.7071, 0.6716], ["Nb", 0.8097, 0.24, 0.8575], ["Sc", 0.314, 0.3007, 0.94], ["O", 0.4904, 0.4715, 0.9653], ["O", 0.156, 0.8114, 0.6197], ["O", 0.3033, 0.8361, 0.917], ["O", 0.5222, 0.0017, 0.7888], ["Sc", 0.0314, 0.1872, 0.6457], ["O", 0.5183, 0.5218, 0.6181], ["Nb", 0.0449, 0.827, 0.7454], ["Nb", 0.8229, 0.3236, 0.6469], ["O", 0.1803, 0.3268, 0.964], ["Sc", 0.3746, 0.3656, 0.6435], ["O", 0.0139, 0.6591, 0.8605], ["Nb", 0.9615, 0.6712, 0.6479], ["Nb", 0.5641, 0.5365, 0.8818], ["O", 0.9858, 0.345, 0.6663], ["Sc", 0.8827, 0.4722, 0.7858], ["O", 0.3526, 0.1824, 0.6198], ["O", 0.2443, 0.095, 0.9185], ["O", 0.6601, 0.3075, 0.6192], ["O", 0.8185, 0.6578, 0.9656], ["O", 0.8109, 0.1736, 0.9635], ["O", 0.4859, 0.4276, 0.8468], ["O", 0.6883, 0.8407, 0.6821], ["O", 0.5441, 0.5443, 0.6741], ["O", 0.1753, 0.5659, 0.9123], ["Sc", 0.576, 0.3541, 0.7598], ["O", 0.174, 0.8459, 0.7174], ["O", 0.6513, 0.7361, 0.8675], ["O", 0.8543, 0.189, 0.6198], ["O", 0.6731, 0.1853, 0.6672], ["O", 0.742, 0.2971, 0.7658], ["O", 0.4654, 0.9719, 0.6189], ["O", 0.4966, 0.3956, 0.9119], ["O", 0.225, 0.6097, 0.7178], ["Sc", 0.4861, 0.1382, 0.6475], ["O", 0.1681, 0.9559, 0.7736], ["O", 0.7461, 0.6326, 0.9087], ["O", 0.4285, 0.3876, 0.7364], ["O", 0.7185, 0.4914, 0.865], ["O", 0.9023, 0.7736, 0.6683], ["O", 0.0038, 0.5137, 0.9662], ["O", 0.4715, 0.8957, 0.7297], ["O", 0.8233, 0.3944, 0.8281], ["O", 0.6737, 0.422, 0.7197], ["O", 0.5079, 0.0268, 0.9641], ["Nb", 0.6953, 0.9156, 0.8848], ["O", 0.9907, 0.3041, 0.841], ["O", 0.6885, 0.8304, 0.9642], ["Sc", 0.6852, 0.7146, 0.6481], ["Sc", 0.184, 0.4983, 0.6811], ["O", 0.4076, 0.5636, 0.8956], ["O", 0.2362, 0.3536, 0.6724], ["O", 0.9541, 0.646, 0.7593], ["Nb", 0.6969, 0.2022, 0.9351], ["Nb", 0.1508, 0.6559, 0.9431], ["O", 0.3075, 0.665, 0.9652], ["O", 0.3285, 0.9707, 0.8237], ["O", 0.3433, 0.1636, 0.9667]]}, "definitions": "The barrier for holes is the channel's valence edge less the insulator's, and that for electrons is the insulator's conduction edge less the channel's. By our own rule, the glass's valence edge passes over one filled level for every 20 anions, which in oxides usually puts it 0.2 to 0.7 eV under the highest, and with nitrogen can put it further. Its conduction edge passes over up to as many empty levels that are spread over fewer than ten atoms.", "run_times": ["r²SCAN and HSE06 on the channel's crystal (8 atoms): 8 s on 16 vCPUs (Intel Xeon).", "melt, quench and vibrations of the glass with PET-MAD, 6 runs (99 atoms): 2,027 to 2,210 s each on 4 vCPUs (AMD EPYC).", "r²SCAN relaxation of the glass in the DFT code, 6 runs (99 atoms): 274 to 519 s each on 16 vCPUs (AMD EPYC, Intel Xeon).", "levels of the glass in the DFT code, once with HSE06 and twice with dielectric-dependent PBE0, 6 runs (99 atoms): 221 to 609 s each on 16 vCPUs (AMD EPYC, Intel Xeon).", "melt and quench of the insulator on the channel with PET-MAD, 10 runs (273 atoms): 717 to 2,547 s each on 16 vCPUs (AMD EPYC, Intel Xeon).", "r²SCAN relaxation of the stack in the DFT code, 10 runs (369 atoms): 213 to 732 s each on 16 vCPUs (AMD EPYC, Intel Xeon)."]}